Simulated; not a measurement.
{"reaction": "BiMe2(SiMe3) → BiMe2 + SiMe3", "what": "Loss of SiMe3 from dimethyl(trimethylsilyl)bismuth as a radical, in the gas", "ligands": {"Me": "methyl", "SiMe3": "trimethylsilyl"}, "about": "Each species is calculated as one uncharged molecule in vacuum, in its lowest form found, whatever its form in a real solid, liquid or vapour. Molecules are chosen to fill series, and some have never been made.", "series": ["Loss of SiMe3 from MMe2(SiMe3) as a radical, in the gas", "Loss of X from BiMe2X as a radical, in the gas", "Loss of SiMe3 from Bi(SiMe3)Z2 as a radical, in the gas"], "method": {"program": "The DFT code, in Gaussian basis sets, with all electrons and scalar relativity (X2C).", "structures": "Shapes, conformers and spins were searched with the learned potential OrbMol-v2. The lowest few of each spin were then relaxed in PBE0-D3(BJ), which also gave the harmonic vibrations. That used x2c-TZVPPall on C and H, and the energies' basis on other atoms.", "energies": "Single points on those structures, each with a search for lower electronic states, in x2c-TZVPPall (quadruple zeta from K on) with added diffuse functions, and with no counterpoise correction. Open shells are unrestricted, and so is a singlet where that lowers it. Each species has the spin that is lowest in ωB97M-V, which is the main method. ωB97M(2) is a double hybrid.", "CCSD(T)": "On restricted Hartree–Fock orbitals, in x2c-TZVPPall, plus MP2's change on going to x2c-QZVPPall with added diffuse functions. Hf to Hg instead have cc-pwCVTZ-PP and cc-pwCVQZ-PP, with core potentials. The valence is correlated, with any shells just under it, and the rest is frozen. It isn't extrapolated to a complete basis.", "thermal_terms": "An ideal gas at 1 bar, of rigid rotors with PBE0-D3(BJ)'s unscaled harmonic vibrations. The entropy of modes under about 100 cm⁻¹ is damped by Grimme's formula. Only one conformer counts, so entropies and free energies of floppy molecules are rough. All the methods share these terms, and the spin–orbit shift.", "charges_and_bond_orders": "Intrinsic charges and spin populations come from the DFT code's own form of intrinsic atomic orbitals, and bond orders are Wiberg–Mayer indices in similar orbitals.", "spin_orbit_coupling": "Its shift is that of self-consistent two-component PBE0, in a triple-zeta basis with spin–orbit core potentials on heavy atoms. A light degenerate radical has its first-order lowering instead, and a free F, Cl or Br atom has its hydride's shift plus that lowering (an atom's from the DFT code's built-in PBE atom)."}, "check_against_measurements": "This reaction counts as unchecked, as the check had too few cases like it. On 36 measured main-group bond enthalpies (nearly all to H, halogens or alkyls, and none of them to Ga or In), ωB97M-V is off by a mean of 10 kJ/mol (3.1%), and passes the marks that were set beforehand.", "check_of_the_search": "Of 139 random reactions that were searched again, with 2.5 times the effort and other random starts, 0 of 263 species and 2 of 32 saddles came out over 4 kJ/mol lower. The largest fall in a barrier was 41 kJ/mol (13%). The reaction enthalpies moved by a mean of 0.1 kJ/mol (0.04%). That leaves out 1 whose repeat hadn't ended.", "products_less_reactants": {"enthalpy_at_298_K_kJ_per_mol": {"ωB97M-V": 228.7, "PBE0-D3(BJ)": 222.6, "r²SCAN-D4": 208.1, "ωB97M(2)": 231.7, "CCSD(T)": 228.7}, "agreement": "The 5 values agree on its sign. They span 24 kJ/mol, or 10% of ωB97M-V's.", "its_parts_kJ_per_mol": {"ωB97M-V electronic energy": 242.7, "spin–orbit shift": -6.7, "PBE0-D3(BJ) zero-point energy": -6.8, "heating to 298 K": -0.5}, "PBE0-D3(BJ)_entropy_at_298_K_J_per_mol_K": 169, "ωB97M-V_Gibbs_energy_at_1_bar_kJ_per_mol": {"298 K": 178, "500 K": 143, "700 K": 108}, "D3(BJ)_dispersion's_part_of_PBE0's_value_kJ_per_mol": 19.0}, "the_broken_bond_in_PBE0-D3(BJ)": {"ligand": "SiMe3", "distances_Å": {"Bi–Si": 2.665}, "bond_order": 0.92, "relaxed_force_constant_N_per_m": 120, "ligand's_intrinsic_charge_e": 0.04, "ligand's_Bader_charge_e": 0.06, "electronic_energy_to_part_the_unrelaxed_fragments_kJ_per_mol": 237, "their_relaxation_afterwards_kJ_per_mol": {"the rest": -1, "the ligand": 0}}, "ceilings_on_the_rate": {"method": "A rough ceiling, as no path was searched: the equilibrium constant, times the rate at which the two products would rejoin if every collision of hard spheres 5 Å across did so, and at most kT/h. A barrier to rejoining, a change of spin or the need to line up makes the real rate lower, perhaps by powers of ten. It's the forward rate alone, in the high-pressure limit, so a small molecule at a reactor's pressure can be far slower, and a surface far faster. The rates aren't checked against measurements, and an error of 10 kJ/mol changes one 8-fold at 300 °C. The methods share their entropies, whose error can be tenfold too, and isn't in the spread.", "200 °C": {"log10_of_the_rate_per_s": {"ωB97M-V": -6.6, "PBE0-D3(BJ)": -5.9, "r²SCAN-D4": -4.3, "ωB97M(2)": -6.9, "CCSD(T)": -6.6}, "spread_across_methods_in_powers_of_ten": 2.6, "in_ωB97M-V": {"set_by": "the products' parting", "ΔH_kJ_per_mol": 226, "log10_of_the_prefactor_of_exp(−ΔH/RT)_per_s": 18.4}}, "300 °C": {"log10_of_the_rate_per_s": {"ωB97M-V": -2.2, "PBE0-D3(BJ)": -1.6, "r²SCAN-D4": -0.3, "ωB97M(2)": -2.4, "CCSD(T)": -2.2}, "spread_across_methods_in_powers_of_ten": 2.2, "in_ωB97M-V": {"set_by": "the products' parting", "ΔH_kJ_per_mol": 225, "log10_of_the_prefactor_of_exp(−ΔH/RT)_per_s": 18.3}}, "400 °C": {"log10_of_the_rate_per_s": {"ωB97M-V": 0.9, "PBE0-D3(BJ)": 1.4, "r²SCAN-D4": 2.5, "ωB97M(2)": 0.7, "CCSD(T)": 0.9}, "spread_across_methods_in_powers_of_ten": 1.8, "in_ωB97M-V": {"set_by": "the products' parting", "ΔH_kJ_per_mol": 223, "log10_of_the_prefactor_of_exp(−ΔH/RT)_per_s": 18.2}}}, "species": [{"species": "BiMe2(SiMe3)", "name": "dimethyl(trimethylsilyl)bismuth", "formula": "C5H15BiSi", "spin": "singlet", "starts_relaxed": {"by the learned potential": 24, "by DFT, until clearly higher": 3}, "in_PBE0-D3(BJ)": {"bonds_to_the_centre": [{"ligand": "Me", "count": 2, "distances_Å": {"Bi–C": 2.262}, "bond_order": 0.95, "relaxed_force_constant_N_per_m": 176, "ligand's_intrinsic_charge_e": -0.23}, {"ligand": "SiMe3", "count": 1, "distances_Å": {"Bi–Si": 2.665}, "bond_order": 0.92, "relaxed_force_constant_N_per_m": 120, "ligand's_intrinsic_charge_e": 0.04}], "angles_degrees": {"C–Bi–C": [93], "C–Bi–Si": [92, 93]}, "centre's_charge_e": {"intrinsic": 0.42, "Bader": 0.55}, "dipole_moment_D": 0.68, "highest_filled_level_eV": -6.08, "orbital_gap_eV": 5.76, "zero_point_energy_kJ_per_mol": 480.4, "entropy_at_298_K_J_per_mol_K": 500, "strongest_harmonic_infrared_bands_[cm⁻¹,km/mol]": [[761, 48], [857, 317], [1266, 66], [3039, 31], [3065, 38]], "atoms_Å": "Bi 0.000 0.000 0.000; C 0.148 -1.417 1.757; H 0.770 -0.959 2.524; H -0.846 -1.612 2.154; H 0.606 -2.350 1.429; C -1.529 1.321 1.018; H -1.013 1.977 1.716; H -2.250 0.705 1.553; H -2.040 1.921 0.266; C -3.255 -1.892 0.038; Si -1.882 -1.477 -1.174; C -2.604 -0.521 -2.623; C -1.104 -3.071 -1.797; H -2.874 -2.449 0.896; H -4.017 -2.507 -0.450; H -3.742 -0.989 0.410; H -3.060 0.414 -2.290; H -3.377 -1.110 -3.126; H -1.835 -0.277 -3.359; H -1.853 -3.697 -2.290; H -0.308 -2.869 -2.517; H -0.675 -3.647 -0.974"}}, {"species": "BiMe2", "name": "dimethylbismuth", "formula": "C2H6Bi", "spin": "doublet", "⟨S²⟩_in_ωB97M-V": 0.753, "starts_relaxed": {"by the learned potential": 16, "by DFT, until clearly higher": 1}, "in_PBE0-D3(BJ)": {"bonds_to_the_centre": [{"ligand": "Me", "count": 2, "distances_Å": {"Bi–C": 2.253}, "bond_order": 0.97, "relaxed_force_constant_N_per_m": 180, "ligand's_intrinsic_charge_e": -0.23}], "angles_degrees": {"C–Bi–C": [92]}, "centre's_charge_e": {"intrinsic": 0.46, "Bader": 0.62}, "centre's_intrinsic_spin_population": 1.03, "dipole_moment_D": 0.12, "highest_filled_level_eV": -5.34, "orbital_gap_eV": 3.03, "zero_point_energy_kJ_per_mol": 186.1, "entropy_at_298_K_J_per_mol_K": 333, "strongest_harmonic_infrared_bands_[cm⁻¹,km/mol]": [[478, 44], [803, 18], [1453, 11], [3060, 27], [3169, 14]], "atoms_Å": "Bi 0.000 0.000 0.000; C 0.480 -0.952 -1.985; H -0.381 -0.852 -2.646; H 0.712 -2.006 -1.841; H 1.336 -0.442 -2.425; C -0.292 2.024 -0.948; H -1.078 1.960 -1.699; H 0.639 2.332 -1.423; H -0.571 2.747 -0.183"}}, {"species": "SiMe3", "name": "trimethylsilyl radical", "formula": "C3H9Si", "smiles": "C[Si](C)C", "spin": "doublet", "⟨S²⟩_in_ωB97M-V": 0.751}], "run_times": ["search over shapes, conformers and spins, with the learned potential OrbMol-v2, 3 runs (9 to 22 atoms): 19 to 161 s each on 4 vCPUs (AMD EPYC).", "PBE0-D3(BJ) relaxations and vibrations, in the DFT code (22 atoms): 449 s on 8 vCPUs (AMD EPYC).", "single points in four functionals, with PBE0's charges and bond orders, in the DFT code (22 atoms): 229 s on 8 vCPUs (AMD EPYC).", "PBE0-D3(BJ) relaxations and vibrations, in the DFT code, 2 runs (9 to 13 atoms): 36 to 160 s each on 4 vCPUs (AMD EPYC).", "single points in four functionals, with PBE0's charges and bond orders, in the DFT code, 2 runs (9 to 13 atoms): 38 to 63 s each on 4 vCPUs (AMD EPYC).", "PBE0 single points without and with spin–orbit coupling, in the DFT code (22 atoms): 18 s on 8 vCPUs (AMD EPYC).", "CCSD(T) in a triple-zeta basis, and MP2 in a quadruple-zeta one, in the DFT code (22 atoms): 316 s on 32 vCPUs (AMD EPYC).", "PBE0 single points without and with spin–orbit coupling, in the DFT code, 2 runs (9 to 13 atoms): 11 to 22 s each on 4 vCPUs (AMD EPYC).", "CCSD(T) in a triple-zeta basis, and MP2 in a quadruple-zeta one, in the DFT code, 2 runs (9 to 13 atoms): 49 to 61 s each on 16 vCPUs (AMD EPYC).", "PBE0-D3(BJ) single points of the two unrelaxed fragments, in the DFT code (9 atoms): 8 s on 8 vCPUs (AMD EPYC)."]}